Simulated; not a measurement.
{"formula": "C10H10ClN3O2S", "space_group": "Cc", "property": "relaxed structure and formation energy", "method": {"name": "r²SCAN+rVV10", "program": "dft", "known_error": "On molecular and organic crystals with hydrogen in our tests, none with a Hubbard U, it put 14 formation energies 0.1 eV per atom below their measured enthalpies, and made volumes 5% too small, on average. Its competing phases and elements may have used any of our builds. Put on one zero, their energies agreed within 0.13 meV per atom in nine of ten, but about one magnetic run in fifty ended in another state."}, "notes": ["The hull is built from a list of measured and predicted phases of these elements, in the same method. Most of those were relaxed by a learned potential and then loosely by DFT, which in a few left the potential's cell as it was.", "The formation energy leaves out zero-point energy, which matters with so much hydrogen, and in our tests those of compounds rich in N–H bonds lay 0.06 to 0.19 eV per atom below their measured enthalpies.", "The cohesive energy is relative to free atoms, and not to free molecules.", "An organic compound can lie far above the hull and still keep, since its bonds change only over high barriers.", "The groups are judged by their atoms' distances, and leave out bonds to metals.", "A label such as C1 counts that element's sites, in the structure's order.", "The formation energy is relative to graphite, H₂ molecules, O₂ molecules, N₂ molecules, orthorhombic S₈ and Cl₂ molecules.", "Our list of phases has no other structure of this formula, so none was compared.", "In a crystal of molecules, the gap in r²SCAN+rVV10 was typically 35 to 45% narrower than by G₀W₀ in our tests."], "caution": "Some of these results are doubtful; see the notes after them.", "structure": {"cell": {"a": 13.02, "b": 13.306, "c": 8.604, "beta": 131.2}, "sites": [["C", "4a", 0, 0.0646, 0], ["C", "4a", 0.0307, 0.2844, 0.377], ["C", "4a", 0.012, 0.14, 0.9008], ["C", "4a", 0.1012, 0.4308, 0.3516], ["C", "4a", 0.2972, 0.3579, 0.3961], ["C", "4a", 0.3106, 0.2802, 0.3025], ["C", "4a", 0.393, 0.435, 0.4991], ["C", "4a", 0.4637, 0.2971, 0.8999], ["C", "4a", 0.4183, 0.2815, 0.305], ["C", "4a", 0.5, 0.1118, 0.8424], ["H", "4a", -0.0726, 0.2796, 0.7316], ["H", "4a", 0.075, 0.0049, 0.0793], ["H", "4a", 0.0956, 0.1375, 0.9015], ["H", "4a", 0.2117, 0.1244, 0.4644], ["H", "4a", 0.2641, 0.0069, 0.4578], ["H", "4a", 0.2369, 0.2198, 0.2279], ["H", "4a", 0.3861, 0.4928, 0.5803], ["H", "4a", 0.353, 0.2899, 0.7873], ["H", "4a", 0.4952, 0.2938, 1.0531], ["H", "4a", 0.4938, 0.3696, 0.883], ["O", "4a", 0.3053, 0.1134, 0.8488], ["O", "4a", 0.3896, 0.0513, 0.3374], ["N", "4a", 0.1411, 0.2656, 0.4024], ["N", "4a", 0.1844, 0.3554, 0.3875], ["N", "4a", 0.2399, 0.0528, 0.5242], ["S", "4a", 0.3563, 0.0521, 0.7738], ["Cl", "4a", 0.1235, 0.4477, 0.8223]], "relaxed_in": "r²SCAN+rVV10", "before_relaxation": {"source": "a measured one from the Crystallography Open Database", "space_group": "Cc", "cell": {"a": 12.135, "b": 13.572, "c": 8.75, "beta": 118.37}, "sites": [["C", "4a", 0, 0.0629, 0], ["C", "4a", 0.0109, 0.2902, 0.3299], ["C", "4a", 0.0459, 0.1354, 0.935], ["C", "4a", 0.0808, 0.4221, 0.2622], ["C", "4a", 0.2999, 0.3598, 0.367], ["C", "4a", 0.3441, 0.2851, 0.302], ["C", "4a", 0.3762, 0.4349, 0.468], ["C", "4a", 0.4358, 0.2865, 0.864], ["C", "4a", 0.47, 0.288, 0.341], ["C", "4a", 0.4757, 0.1159, 0.7587], ["H", "4a", 0.0043, 0.2705, 0.7919], ["H", "4a", 0.0613, 0.0045, 0.0843], ["H", "4a", 0.1437, 0.1358, 0.9702], ["H", "4a", 0.2103, 0.1405, 0.4161], ["H", "4a", 0.2746, 0.0564, 0.4063], ["H", "4a", 0.2825, 0.2263, 0.2277], ["H", "4a", 0.3395, 0.4923, 0.5201], ["H", "4a", 0.363, 0.3061, 0.7572], ["H", "4a", 0.4054, 0.2629, 0.9409], ["H", "4a", 0.4843, 0.3445, 0.9146], ["O", "4a", 0.269, 0.1082, 0.77], ["O", "4a", 0.353, 0.0444, 0.2124], ["N", "4a", 0.1303, 0.2725, 0.3743], ["N", "4a", 0.1716, 0.3546, 0.3308], ["N", "4a", 0.2461, 0.0763, 0.4844], ["S", "4a", 0.331, 0.0584, 0.6876], ["Cl", "4a", 0.1043, 0.468, 0.6873]]}}, "values": {"formation_energy_eV_per_atom": -0.146, "energy_above_hull_meV_per_atom": 308, "cohesive_energy_eV_per_atom": 4.77, "band_gap_eV": 4.01, "gap_is_direct": false, "least_direct_gap_eV": 4.06, "density_g_per_cm3": 1.61, "volume_Å3_per_atom": 10.38, "magnetic_order": "none", "covalent_groups_of_non_metals_per_formula_unit": {"C10H10ClN3O2S": 1}, "dimensions_of_bonding": 0, "is_polar": true, "nearest_neighbours_Å": {"H–N": 1.02, "C–H": 1.08, "C–N": 1.33, "C–C": 1.39, "O–S": 1.44, "C–Cl": 1.69}, "neighbours": {"C1, C3, C6, C7 and C9": "1 H at 1.08 to 1.09 Å and 2 C at 1.39 Å (C–C–C 119 to 121°)", "C2 and C5": "1 N at 1.33 to 1.42 Å and 2 C at 1.39 to 1.48 Å", "C4": "1 N at 1.35 Å, 1 C at 1.39 Å (N–C–C 107°) and 1 Cl at 1.69 Å", "C8": "3 H at 1.09 Å and 1 C at 1.48 Å", "C10": "2 C at 1.39 and 1.41 Å (105° apart) and 1 S at 1.74 Å", "H1, H2, H3, H6, H7, H8, H9 and H10": "1 C at 1.08 to 1.09 Å", "H4": "1 N at 1.03 Å, facing 1 N at 2.00 Å (N–H···N 162°)", "H5": "1 N at 1.02 Å, facing 1 O at 2.10 Å (N–H···O 167°)", "O1 and O2": "1 S at 1.44 Å", "N1": "1 C at 1.33 Å and 1 N at 1.36 Å (C–N–N 107°)", "N2": "2 C at 1.35 and 1.42 Å and 1 N at 1.36 Å", "N3": "2 H at 1.02 and 1.03 Å (115° apart) and 1 S at 1.62 Å", "S": "2 O at 1.44 Å (119° apart), 1 N at 1.62 Å and 1 C at 1.74 Å", "Cl": "1 C at 1.69 Å"}, "lowest_mixture_of_other_formulas": [{"formula": "C", "share_of_atoms": 0.354}, {"formula": "NH4Cl", "space_group": "P-43m", "share_of_atoms": 0.222, "formation_energy_eV_per_atom": -0.706, "structure_is_from": "the Materials Project"}, {"formula": "NH4CH2O2N", "space_group": "Ibam", "share_of_atoms": 0.175, "formation_energy_eV_per_atom": -0.731, "structure_is_from": "the Materials Project"}, {"formula": "(NH4)2SO4", "space_group": "Pna2_1", "share_of_atoms": 0.159, "formation_energy_eV_per_atom": -0.92, "structure_is_from": "the Materials Project"}, {"formula": "(NH4)2S5", "space_group": "P2_1/c", "share_of_atoms": 0.079, "formation_energy_eV_per_atom": -0.3, "structure_is_from": "the Materials Project"}, {"formula": "N2", "space_group": "P4_2/mnm", "share_of_atoms": 0.011, "formation_energy_eV_per_atom": -0.047, "structure_is_from": "the Materials Project"}], "energy_above_that_mixture_meV_per_atom": 308}, "measured": ["The calculation began from the structure of COD 2001738 (Iulek et al., Acta Crystallographica C, 1993, doi:10.1107/S0108270192011090)."], "notes_on_the_results": {"notes": ["DFT reaches this structure both by itself and after a learned potential has taken the relaxation's first steps. No distortion of lower symmetry was looked for, except any that an order of spins or orbitals brings, so the crystal may be unstable against one.", "The crystal's relaxation moved far from the starting structure.", "Its volume ends 12% smaller and its cell's a ends 7% longer than in the measured structure from which it began. The calculation leaves out thermal and zero-point expansion.", "The strongest bonds, judged by their lengths, form separate C₁₀H₁₀O₂N₃SCl groups, and the shortest contact between those is H–N at 2.00 Å. Between atoms other than H it is N–N at 3.00 Å.", "No moments survive from a start with parallel spins.", "The band gap is indirect, from Γ to the zone-boundary point k = (0, 1, 0). The least direct gap lies at a point near k = (0, 0.35, 0). Here k is in the reciprocal axes of the conventional cell."]}, "run_times": {"relaxation_and_ground_state": ["The learned potential PET-MAD, first guess at the structure, which DFT may not use (54 atoms): 48 s on 4 vCPUs (AMD EPYC).", "r²SCAN+rVV10 single point, 2 runs (54 atoms, spin-polarised): 20 s (18 k-points) and 31 s (16 k-points) on 16 vCPUs (Intel Xeon).", "r²SCAN+rVV10 relaxation, 5 runs (54 atoms): from 17 s (16 k-points, 5 steps) to 84 s (16 k-points, 20 steps) on 16 vCPUs (Intel Xeon), summing to 4.0 min.", "r²SCAN+rVV10 single point with band energies, 2 runs (54 atoms, 3×3×3 k-mesh): 26 s (bands at 27 k-points) and 27 s (bands at 65 k-points) on 16 vCPUs.", "Together these used 94 vCPU-minutes."]}}